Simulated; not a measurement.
{"formula": "C8H11FN6O7", "space_group": "Cc", "property": "relaxed structure and formation energy", "method": {"name": "r²SCAN+rVV10", "program": "dft", "known_error": "On molecular and organic crystals with hydrogen in our tests, none with a Hubbard U, it put 14 formation energies 0.1 eV per atom below their measured enthalpies, and made volumes 5% too small, on average. Its competing phases and elements may have used any of our builds. Put on one zero, their energies agreed within 0.13 meV per atom in nine of ten, but about one magnetic run in fifty ended in another state."}, "notes": ["The hull is built from a list of measured and predicted phases of these elements, in the same method. Most of those were relaxed by a learned potential and then loosely by DFT, which in a few left the potential's cell as it was.", "The formation energy leaves out zero-point energy, which matters with so much hydrogen, and in our tests those of compounds rich in N–H bonds lay 0.06 to 0.19 eV per atom below their measured enthalpies.", "The cohesive energy is relative to free atoms, and not to free molecules.", "An organic compound can lie far above the hull and still keep, since its bonds change only over high barriers.", "The groups are judged by their atoms' distances, and leave out bonds to metals.", "A label such as C1 counts that element's sites, in the structure's order.", "The formation energy is relative to graphite, H₂ molecules, O₂ molecules, N₂ molecules and F₂ molecules.", "Our list of phases has no other structure of this formula, so none was compared.", "In a crystal of molecules, the gap in r²SCAN+rVV10 was typically 35 to 45% narrower than by G₀W₀ in our tests."], "caution": "Some of these results are doubtful; see the notes after them.", "values": {"formation_energy_eV_per_atom": -0.544, "energy_above_hull_meV_per_atom": 228, "cohesive_energy_eV_per_atom": 4.69, "band_gap_eV": 2.58, "gap_is_direct": false, "least_direct_gap_eV": 2.6, "density_g_per_cm3": 1.83, "volume_Å3_per_atom": 8.86, "magnetic_order": "none", "covalent_groups_of_non_metals_per_formula_unit": {"C4H4FN3O": 1, "C4H3N3O4": 1, "H2O": 2}, "dimensions_of_bonding": 0, "is_polar": true, "nearest_neighbours_Å": {"H–O": 0.98, "H–N": 1.02, "C–H": 1.08, "C–O": 1.22, "O–N": 1.23, "C–N": 1.32, "C–F": 1.34, "C–C": 1.35}, "neighbours": {"C1 and C4": "1 H at 1.08 Å, 1 C at 1.35 to 1.38 Å and 1 N at 1.33 to 1.36 Å (C–C–N 119 to 122°)", "C2 and C8": "1 O at 1.22 to 1.25 Å and 2 N at 1.34 to 1.38 Å", "C3": "1 F at 1.34 Å and 2 C at 1.35 and 1.43 Å", "C5": "2 C at 1.38 and 1.44 Å and 1 N at 1.43 Å", "C6": "2 N at 1.32 and 1.34 Å and 1 C at 1.43 Å", "C7": "1 O at 1.24 Å, 1 N at 1.38 Å and 1 C at 1.44 Å", "H1 and H10": "1 C at 1.08 Å", "H2": "1 N at 1.06 Å, facing 1 N at 1.67 Å (N–H···N 172°)", "H3, H8 and H11": "1 O at 0.98 Å, facing 1 O at 1.78 to 1.89 Å (O–H···O 161 to 167°)", "H4": "1 O at 0.98 Å, facing 1 O at 1.70 Å (O–H···O 179°)", "H5 and H9": "1 N at 1.03 Å, facing 1 O at 1.80 to 1.86 Å (N–H···O 170 to 173°)", "H6": "1 N at 1.02 Å, facing 1 O at 2.07 Å (N–H···O 163°)", "H7": "1 N at 1.06 Å, facing 1 O at 1.56 Å (N–H···O 175°)", "O1 and O6": "1 N at 1.23 Å", "O2 and O5": "2 H at 0.98 Å (103 to 107° apart)", "O3, O4 and O7": "1 C at 1.22 to 1.25 Å", "N1": "2 O at 1.23 Å (124° apart) and 1 C at 1.43 Å", "N2": "2 C at 1.34 Å (122° apart)", "N3, N5 and N6": "1 H at 1.03 to 1.06 Å and 2 C at 1.33 to 1.38 Å (C–N–C 121 to 127°)", "N4": "2 H at 1.02 and 1.03 Å (120° apart) and 1 C at 1.32 Å", "F": "1 C at 1.34 Å"}, "lowest_mixture_of_other_formulas": [{"formula": "C3H3O3N3", "space_group": "C2/c", "share_of_atoms": 0.576, "formation_energy_eV_per_atom": -0.711, "structure_is_from": "the Materials Project"}, {"formula": "NH4HCO3", "space_group": "Pccn", "share_of_atoms": 0.227, "formation_energy_eV_per_atom": -0.965, "structure_is_from": "the Materials Project"}, {"formula": "NH4HF2", "space_group": "Pmna", "share_of_atoms": 0.121, "formation_energy_eV_per_atom": -1.183, "structure_is_from": "the Materials Project"}, {"formula": "C", "share_of_atoms": 0.076}], "energy_above_that_mixture_meV_per_atom": 228}, "structure": {"cell": {"a": 9.589, "b": 27.719, "c": 4.686, "beta": 110.09}, "sites": [["C", "4a", 0, 0.0677, 0], ["C", "4a", 0.037, 0.152, 0.9634], ["C", "4a", 0.1004, 0.0682, 0.2846], ["C", "4a", 0.1232, 0.2845, 0.1992], ["C", "4a", 0.1481, 0.3316, 0.2979], ["C", "4a", 0.173, 0.112, 0.4128], ["C", "4a", 0.2439, 0.3413, 0.6057], ["C", "4a", 0.2868, 0.2539, 0.669], ["H", "4a", 0.0488, 0.2758, -0.0275], ["H", "4a", 0.1706, 0.2111, 0.3069], ["H", "4a", 0.224, 0.4423, 0.662], ["H", "4a", 0.2094, 0.4936, 0.5084], ["H", "4a", 0.3071, 0.0832, 0.82], ["H", "4a", 0.3135, 0.1465, 0.7749], ["H", "4a", 0.3841, 0.306, 0.9891], ["H", "4a", 0.3761, 0.0101, 0.1833], ["H", "4a", 0.3953, 0.3897, 0.1211], ["H", "4a", 0.4396, 0.4644, 0.3944], ["H", "4a", 0.5022, 0.0307, 0.0883], ["O", "4a", 0.1055, 0.4113, 0.1658], ["O", "4a", 0.21, 0.4766, 0.6929], ["O", "4a", 0.2746, 0.3808, 0.7356], ["O", "4a", 0.3495, 0.22, 0.8277], ["O", "4a", 0.3943, 0.0269, 0.0149], ["O", "4a", 0.4877, 0.1431, 0.3388], ["O", "4a", 0.5029, 0.3094, 0.3152], ["N", "4a", 0.0755, 0.369, 0.0887], ["N", "4a", 0.1361, 0.1523, 0.2465], ["N", "4a", 0.1899, 0.2478, 0.3748], ["N", "4a", 0.2709, 0.1137, 0.6922], ["N", "4a", 0.3066, 0.3006, 0.7673], ["N", "4a", 0.4706, 0.3907, 0.3388], ["F", "4a", 0.129, 0.0284, 0.4582]], "relaxed_in": "r²SCAN+rVV10", "before_relaxation": {"source": "a measured one from the Crystallography Open Database", "space_group": "Cc", "cell": {"a": 10.207, "b": 28.276, "c": 4.719, "beta": 111.29}, "sites": [["C", "4a", 0, 0.0692, 0], ["C", "4a", 0.0218, 0.1521, 0.9686], ["C", "4a", 0.0955, 0.0698, 0.2776], ["C", "4a", 0.1102, 0.2837, 0.2043], ["C", "4a", 0.1365, 0.3297, 0.2989], ["C", "4a", 0.1607, 0.1129, 0.41], ["C", "4a", 0.2324, 0.3396, 0.6054], ["C", "4a", 0.2709, 0.2535, 0.6693], ["H", "4a", 0.046, 0.2776, 0.0099], ["H", "4a", 0.1695, 0.214, 0.3158], ["H", "4a", 0.2245, 0.4447, 0.6958], ["H", "4a", 0.2535, 0.488, 0.5858], ["H", "4a", 0.2765, 0.094, 0.7758], ["H", "4a", 0.2755, 0.143, 0.7658], ["H", "4a", 0.3565, 0.305, 0.9438], ["H", "4a", 0.3815, 0.016, 0.2058], ["H", "4a", 0.4095, 0.3882, 0.1518], ["H", "4a", 0.4576, 0.4591, 0.4137], ["H", "4a", 0.4795, 0.03, 0.0658], ["O", "4a", 0.0904, 0.4073, 0.1701], ["O", "4a", 0.2229, 0.476, 0.7191], ["O", "4a", 0.2651, 0.378, 0.7289], ["O", "4a", 0.3307, 0.2208, 0.8246], ["O", "4a", 0.3914, 0.0309, 0.052], ["O", "4a", 0.4801, 0.1449, 0.3452], ["O", "4a", 0.4836, 0.3101, 0.3241], ["N", "4a", 0.0638, 0.3665, 0.0944], ["N", "4a", 0.1205, 0.1529, 0.2487], ["N", "4a", 0.1726, 0.2479, 0.379], ["N", "4a", 0.2558, 0.1147, 0.6863], ["N", "4a", 0.2926, 0.2997, 0.7639], ["N", "4a", 0.4639, 0.3896, 0.3406], ["F", "4a", 0.1351, 0.0303, 0.4466]]}}, "measured": ["The calculation began from the structure of COD 1547214 (Chemistry Central Journal, 2011, doi:10.1186/1752-153X-5-51)."], "notes_on_the_results": {"notes": ["DFT reaches this structure both by itself and after a learned potential has taken the relaxation's first steps. No distortion of lower symmetry was looked for, except any that an order of spins or orbitals brings, so the crystal may be unstable against one.", "Its volume ends 8% smaller and its cell's a ends 6% shorter than in the measured structure from which it began. The calculation leaves out thermal and zero-point expansion.", "The strongest bonds, judged by their lengths, form separate C₄H₃O₄N₃, C₄H₄ON₃F and H₂O groups, and the shortest contact between those is H–O at 1.56 Å. Between atoms other than H it is O–N at 2.62 Å.", "No moments survive from a start with parallel spins.", "The band gap is indirect, from the zone-boundary point k = (0, 0, 0.5) to a point near k = (0.06, 0.83, 0.22). The least direct gap lies at the zone-boundary point k = (0.5, 0.5, −0.5). Here k is in the reciprocal axes of the conventional cell."]}, "run_times": {"relaxation_and_ground_state": ["The learned potential PET-MAD, first guess at the structure, which DFT may not use (66 atoms): 27 s on 4 vCPUs (Intel Xeon).", "r²SCAN+rVV10 single point, 2 runs (66 atoms, 15 k-points, spin-polarised): 14 to 28 s each on 16 vCPUs.", "r²SCAN+rVV10 relaxation, 5 runs (66 atoms): from 20 s (10 k-points, 10 steps) to 32 s (64 k-points, 2 steps) on 16 vCPUs, summing to 2.2 min.", "r²SCAN+rVV10 single point with band energies, 2 runs (66 atoms, 20 k-points): 54 s (bands at 58 k-points) and 60 s (bands at 53 k-points) on 16 vCPUs (Intel Xeon).", "Together these used 79 vCPU-minutes."]}}